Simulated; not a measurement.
{"formula": "K2Hf2S5", "space_group": "C2/c", "property": "band gap", "method": {"name": "HSE06, without phonons or spin–orbit coupling, but for the values that name the coupling", "program": "dft", "known_error": "In our tests on 150 semiconductors to which it gave 1 to 4 eV, HSE06 missed the measured gap by 0.3 eV on average, and was up to about 1 eV too narrow in ionic ones."}, "notes": ["The change that spin–orbit coupling makes to the gap is from HSE06 made self-consistent with it.", "Coordinates of k are in the reciprocal axes of the conventional cell."], "values": {"band_gap_eV": 3.07, "gap_type": "indirect", "valence_top_at": "Γ", "conduction_bottom_at": "zone-boundary point k = (1, 0, 0)", "least_direct_gap_eV": 3.28, "least_direct_gap_at": "zone-boundary point k = (1, 0, 0)", "band_gap_with_spin_orbit_eV": 3.05, "least_direct_gap_with_spin_orbit_eV": 3.25}, "structure": {"cell": {"a": 10.89, "b": 7.382, "c": 12.106, "beta": 107.18}, "sites": [["K", "8f", 0.2078, 0.1597, 0.3111], ["Hf", "8f", 0.0919, 0.3366, 0.9414], ["S", "4e", 0, 0.8155, 0.25], ["S", "8f", 0.0253, 0.3753, 0.1172], ["S", "8f", 0.1992, 0.0422, 0.0394]], "relaxed_in": "r²SCAN+rVV10", "starting_structure": "a calculated one from the Open Quantum Materials Database"}, "ground_state": {"method": "r²SCAN+rVV10", "program": "dft", "energy_above_hull_meV_per_atom": 50, "band_gap_eV": 2.44, "band_gap_with_spin_orbit_eV": 2.42, "magnetic_order": "none"}, "run_times": {"this_property": ["HSE06 single point with band energies (18 atoms, 30 k-points, bands at 5 k-points): 26 s on 32 vCPUs (AMD EPYC).", "HSE06 single point with band energies (18 atoms, 9 k-points, bands at 1 k-point): 8 s on 16 vCPUs (AMD EPYC).", "HSE06+SOC single point with band energies (18 atoms, 9 k-points, bands at 1 k-point): 58 s on 32 vCPUs (AMD EPYC).", "Together these used 47 vCPU-minutes."]}}